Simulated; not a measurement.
{"formula": "Ag2US3", "space_group": "C2/m", "property": "electric field gradients and quadrupole couplings", "method": {"name": "r²SCAN", "program": "dft", "known_error": "In our tests on 74 crystals, none a known magnet or with a U, 83 quadrupole couplings lay typically 10% from the measured ones, but small ones can be far off, and in four salts with nearly degenerate d orbitals Fe's Mössbauer splittings were mostly 1.6 to 3 times too large."}, "notes": ["The gradients are for atoms at rest. Vzz is the tensor's principal value of largest size. A coupling is the size of eQVzz/h, for the isotope's tabulated quadrupole moment Q (Stone, IAEA, INDC(NDS)-0833, 2021). A site's number counts its element's sites in the structure's order.", "Spin–orbit coupling is left out, which can move the gradients at and beside U. In our tests it moved some heavy elements' by next to nothing, and Bi's in Bi₂Se₃ by over half.", "The gradients are those of the magnetic state, whose order, uneven filling of the orbitals or slight distortion can give a site a gradient or an asymmetry that the structure's symmetry forbids. Where it makes a site's atoms differ, the largest is given. An NQR line leaves out the hyperfine field of that order, which would split it.", "The remaining notes are on the crystal's structure and ground state.", "A partly filled 5f shell has several states in r²SCAN, and a calculation can end in one that is up to 0.1 eV per atom above the lowest, with another gap and another ranking of the magnetic orders.", "The ground state's moments on uranium are the spins alone, without the orbital moments that spin–orbit coupling brings. The real moments on uranium, and their order, may be quite different, or they may vanish.", "r²SCAN puts the filled 5f levels of uranium too high and the empty ones too low, so the real gap may be much wider than r²SCAN's.", "The ground state's two gaps alone don't show whether spin–orbit coupling has inverted the bands.", "With spin–orbit coupling a gap in r²SCAN is usually too narrow, unless the bands are inverted, so it needn't be nearer the real one than the gap without.", "r²SCAN can choose the wrong magnetic order, or give one to a crystal that really has none."], "caution": "Some of these results are doubtful; see the notes after them.", "structure": {"cell": {"a": 15.344, "b": 4.182, "c": 9.225, "beta": 111.12}, "sites": [["Ag", "4i", 0.171, 0, 0.4507], ["Ag", "4i", 0.316, 0, 0.1118], ["U", "2a", 0, 0, 0], ["U", "2d", 0, 0.5, 0.5], ["S", "4i", 0.0025, 0, 0.7009], ["S", "4i", 0.3151, 0, 0.3737], ["S", "4i", 0.378, 0, 0.9089]], "relaxed_in": "r²SCAN", "starting_structure": "a calculated one from the Alexandria database"}, "values": {"sites": {"Ag1": {"Vzz_1e21_V_per_m2": -2.29, "asymmetry": 0.92}, "Ag2": {"Vzz_1e21_V_per_m2": -17.4, "asymmetry": 0.14}, "U1": {"Vzz_1e21_V_per_m2": null}, "U2": {"Vzz_1e21_V_per_m2": null}, "S1": {"Vzz_1e21_V_per_m2": 4.01, "asymmetry": 0.17, "Vzz_axis": "towards a neighbouring Ag", "isotope": "33S", "quadrupole_coupling_size_MHz": 6.72, "highest_NQR_line_MHz": 3.38}, "S2": {"Vzz_1e21_V_per_m2": 6.01, "asymmetry": 0.55, "Vzz_axis": "towards a neighbouring Ag", "isotope": "33S", "quadrupole_coupling_size_MHz": 10.1, "highest_NQR_line_MHz": 5.29}, "S3": {"Vzz_1e21_V_per_m2": 6.32, "asymmetry": 0.29, "Vzz_axis": "towards a neighbouring Ag", "isotope": "33S", "quadrupole_coupling_size_MHz": 10.6, "highest_NQR_line_MHz": 5.38}}}, "ground_state": {"method": "r²SCAN", "program": "dft", "energy_above_hull_meV_per_atom": 35, "magnetic_order": "ferromagnetic", "kind_of_order_is_decided_in_this_method": false}, "notes_on_the_results": {"notes": ["In 10²¹ V/m², Vzz comes out as −23.4 (asymmetry 0.73) at U1 and −7.04 (asymmetry 0.92) at U2. That isn't given as a value, since the f shell may be partly filled, and this calculation can't be relied on for which of its orbitals are filled.", "By Löwdin's projections, S1's p orbital along the axis of Vzz holds 1.56 electrons, and the two across it 1.55 each on average; S2's p orbital along the axis of Vzz holds 1.55 electrons, and the two across it 1.62 each on average; S3's p orbital along the axis of Vzz holds 1.50 electrons, and the two across it 1.58 each on average. These counts move charge from anions to cations, so they compare only between sites with like neighbours, and to about 0.03 electron. In our tests an imbalance of under 0.2 electron followed the gradient poorly.", "Where the asymmetry is near 1, Vzz's sign and axis say little.", "The remaining notes are on the crystal's structure and ground state.", "The magnetic order is undecided, since the lowest states are too close to rank with confidence.", "The gap depends on the order: in r²SCAN and on the same k-points, another state, with opposed spins and no net moment, has a gap that is 0.31 eV wider."]}, "run_times": {"this_property": ["r²SCAN single point with electric field gradients (12 atoms, 192 k-points, spin-polarised): 1.7 min on 16 vCPUs (Intel Xeon).", "r²SCAN single point (12 atoms, 192 k-points, spin-polarised): 94 s on 16 vCPUs (Intel Xeon).", "Together these used 53 vCPU-minutes."]}}